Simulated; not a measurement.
{"material": "amorphous Ti₀.₉Ta₀.₁O₁.₇₆N₀.₂ on GaN", "family": "amorphous insulators on GaN and silicon carbide", "design": {"channel": "GaN", "host": "Ti", "guest": "Ta", "share": 0.1, "nitrogen": 0.1}, "what": "one periodic stack of amorphous Ti₀.₉Ta₀.₁O₁.₇₆N₀.₂ and GaN(0001), with two interfaces", "formula": "Ga120Ta4Ti33H18N128O73", "method": "Quenched from the melt with the learned potential PET-MAD, and partly relaxed in r²SCAN with the channel's inner planes held. The barriers use this stack's line-up, HSE06 edges for the channel, and dielectric-dependent PBE0 edges for the vibrating glass. The channel is two mirrored halves, whose backs are capped with hydrogen and face each other across a gap.", "check_against_measurements": {"summary": "Barriers for holes were compared with 18 photoemission values from three groups, mostly of simple oxides on GaN. A change of insulator within one group's values was 0.63 eV off, against 1.03 eV for predicting no change, but among the metal oxides alone it was hardly better than predicting no change. Barriers for electrons failed the same check (1.6 eV off, no better than no change), and oxynitrides, the interface's own dipole and the other properties are unchecked.", "properties": {"barrier for holes": {"bar": "missed, with an error in a change of 0.63 eV, where 0.5 was allowed and predicting no change gives 1.03", "least_change_taken_as_resolved": "0.65 eV"}}, "failed": {"barrier for electrons": "an error in a change of 1.63 eV, against a bar of 0.50 and 1.60 for predicting no change"}}, "known_limit": "Against 12 measured cases on GaN and SiC, ten of this method's conduction edges were within about 0.8 eV, as often high as low. MgO's was about 3 eV too low, and that of an oxide of Al and Ti 1.5 eV too high. So a change in the barrier for electrons between insulators was no better than predicting none.", "caveats": ["By our own rule, a cell is partly crystallised if its cations' strongest Bragg peak is over half a perfect crystal's. Glassy ones have 0.15 to 0.4 of it, and some lie between.", "The hybrid's gaps of these glasses can miss those of real films by about 2 eV either way. Silica's is 9.9 eV against a measured 8.9 (Afanas'ev and Stesmans, 2000), and MgO's barriers on GaN are 2.3 eV for holes and 0.1 for electrons, against a measured 1.2 and 2.8 (Supardan and colleagues, 2019)."], "against_photoemission": "This very pair wasn't compared. In the check's TiO₂ on GaN, the insulator's conduction edge over the channel's valence edge is 0.53 eV above one group's measured value, and the barrier for holes is 0.34 eV above one group's measured value. Nitrogen moves the valence edge, and this design may miss by another amount.", "quench_ps": 14.1, "partly_crystallised": false, "strongest_bragg_peak_of_the_cations": 0.292, "barriers_ev": {"electrons": 0.264, "holes": 0.602}, "r2scan_gap_at_one_k_point_ev": 2.316, "largest_force_left_ev_angstrom": 0.275, "structure_from_learned_potential": {"lattice_angstrom": [[9.567, 5.524, 0.0], [-9.567, 5.524, 0.0], [0.0, 0.0, 45.606]], "sites_fractional": [["Ga", 0.9952, 0.4988, 0.6171], ["Ga", 0.164, 0.8358, 0.6149], ["Ga", 0.9939, 0.9976, 0.6144], ["Ga", 0.1626, 0.3355, 0.6152], ["Ga", 0.3328, 0.6677, 0.6144], ["Ga", 0.3318, 0.1672, 0.6145], ["Ga", 0.4947, 0.4978, 0.6136], ["Ga", 0.6646, 0.8368, 0.6157], ["Ga", 0.4952, 0.9987, 0.6144], ["Ga", 0.6656, 0.3376, 0.6154], ["Ga", 0.8341, 0.6667, 0.6142], ["Ga", 0.8338, 0.1678, 0.6149], ["N", 0.1631, 0.6663, 0.6028], ["N", 0.3302, 0.0006, 0.6003], ["N", 0.1635, 0.1677, 0.6023], ["N", 0.3291, 0.4997, 0.6001], ["N", 0.4982, 0.8338, 0.6004], ["N", 0.4979, 0.3329, 0.6], ["N", 0.6649, 0.6678, 0.6026], ["N", 0.8291, 0.0011, 0.6001], ["N", 0.6649, 0.1681, 0.6027], ["N", 0.833, 0.5001, 0.6004], ["N", 0.9985, 0.8334, 0.5999], ["N", 0.9972, 0.3356, 0.6009], ["Ga", 0.1656, 0.6662, 0.559], ["Ga", 0.3328, 1.0, 0.558], ["Ga", 0.1663, 0.167, 0.5587], ["Ga", 0.3325, 0.4997, 0.5579], ["Ga", 0.5001, 0.8334, 0.5581], ["Ga", 0.5, 0.3331, 0.5579], ["Ga", 0.6668, 0.6673, 0.5587], ["Ga", 0.8326, 0.0001, 0.558], ["Ga", 0.6668, 0.1671, 0.5589], ["Ga", 0.8338, 0.4998, 0.5582], ["Ga", 0.0001, 0.8334, 0.5578], ["Ga", 0.9997, 0.334, 0.5584], ["N", 0.0, 0.5, 0.5442], ["N", 0.1667, 0.8333, 0.5442], ["N", 0.0, 0.0, 0.5442], ["N", 0.1667, 0.3333, 0.5442], ["N", 0.3333, 0.6667, 0.5442], ["N", 0.3333, 0.1667, 0.5442], ["N", 0.5, 0.5, 0.5442], ["N", 0.6667, 0.8333, 0.5442], ["N", 0.5, 0.0, 0.5442], ["N", 0.6667, 0.3333, 0.5442], ["N", 0.8333, 0.6667, 0.5442], ["N", 0.8333, 0.1667, 0.5442], ["Ga", 0.0, 0.5, 0.5013], ["Ga", 0.1667, 0.8333, 0.5013], ["Ga", 0.0, 0.0, 0.5013], ["Ga", 0.1667, 0.3333, 0.5013], ["Ga", 0.3333, 0.6667, 0.5013], ["Ga", 0.3333, 0.1667, 0.5013], ["Ga", 0.5, 0.5, 0.5013], ["Ga", 0.6667, 0.8333, 0.5013], ["Ga", 0.5, 0.0, 0.5013], ["Ga", 0.6667, 0.3333, 0.5013], ["Ga", 0.8333, 0.6667, 0.5013], ["Ga", 0.8333, 0.1667, 0.5013], ["N", 0.1667, 0.6667, 0.4873], ["N", 0.3333, 1.0, 0.4873], ["N", 0.1667, 0.1667, 0.4873], ["N", 0.3333, 0.5, 0.4873], ["N", 0.5, 0.8333, 0.4873], ["N", 0.5, 0.3333, 0.4873], ["N", 0.6667, 0.6667, 0.4873], ["N", 0.8333, 1.0, 0.4873], ["N", 0.6667, 0.1667, 0.4873], ["N", 0.8333, 0.5, 0.4873], ["N", 0.0, 0.8333, 0.4873], ["N", 1.0, 0.3333, 0.4873], ["Ga", 0.1667, 0.6667, 0.4444], ["Ga", 0.3333, 1.0, 0.4444], ["Ga", 0.1667, 0.1667, 0.4444], ["Ga", 0.3333, 0.5, 0.4444], ["Ga", 0.5, 0.8333, 0.4444], ["Ga", 0.5, 0.3333, 0.4444], ["Ga", 0.6667, 0.6667, 0.4444], ["Ga", 0.8333, 1.0, 0.4444], ["Ga", 0.6667, 0.1667, 0.4444], ["Ga", 0.8333, 0.5, 0.4444], ["Ga", 0.0, 0.8333, 0.4444], ["Ga", 1.0, 0.3333, 0.4444], ["N", 0.0, 0.5, 0.4303], ["N", 0.1667, 0.8333, 0.4303], ["N", 0.0, 0.0, 0.4303], ["N", 0.1667, 0.3333, 0.4303], ["N", 0.3333, 0.6667, 0.4303], ["N", 0.3333, 0.1667, 0.4303], ["N", 0.5, 0.5, 0.4303], ["N", 0.6667, 0.8333, 0.4303], ["N", 0.5, 0.0, 0.4303], ["N", 0.6667, 0.3333, 0.4303], ["N", 0.8333, 0.6667, 0.4303], ["N", 0.8333, 0.1667, 0.4303], ["Ga", 0.0, 0.5, 0.3874], ["Ga", 0.1667, 0.8333, 0.3874], ["Ga", 0.0, 0.0, 0.3874], ["Ga", 0.1667, 0.3333, 0.3874], ["Ga", 0.3333, 0.6667, 0.3874], ["Ga", 0.3333, 0.1667, 0.3874], ["Ga", 0.5, 0.5, 0.3874], ["Ga", 0.6667, 0.8333, 0.3874], ["Ga", 0.5, 0.0, 0.3874], ["Ga", 0.6667, 0.3333, 0.3874], ["Ga", 0.8333, 0.6667, 0.3874], ["Ga", 0.8333, 0.1667, 0.3874], ["N", 0.1667, 0.6667, 0.3734], ["N", 0.3333, 1.0, 0.3734], ["N", 0.1667, 0.1667, 0.3734], ["N", 0.3333, 0.5, 0.3734], ["N", 0.5, 0.8333, 0.3734], ["N", 0.5, 0.3333, 0.3734], ["N", 0.6667, 0.6667, 0.3734], ["N", 0.8333, 1.0, 0.3734], ["N", 0.6667, 0.1667, 0.3734], ["N", 0.8333, 0.5, 0.3734], ["N", 0.0, 0.8333, 0.3734], ["N", 1.0, 0.3333, 0.3734], ["H", 0.3333, 1.0, 0.351], ["H", 0.1667, 0.1667, 0.351], ["H", 0.3333, 0.5, 0.351], ["H", 0.5, 0.8333, 0.351], ["H", 0.6667, 0.6667, 0.351], ["H", 0.6667, 0.1667, 0.351], ["H", 0.8333, 0.5, 0.351], ["H", 0.0, 0.8333, 0.351], ["H", 1.0, 0.3333, 0.351], ["Ga", 0.0013, 0.5028, 0.9972], ["Ga", 0.1703, 0.8342, 0.0], ["Ga", 0.9973, 0.998, 0.9982], ["Ga", 0.1648, 0.334, 0.9997], ["Ga", 0.3346, 0.6659, 0.001], ["Ga", 0.3345, 0.1647, 0.0005], ["Ga", 0.5026, 0.4996, 0.0008], ["Ga", 0.669, 0.8347, 0.0013], ["Ga", 0.5039, 0.0016, 0.0007], ["Ga", 0.669, 0.3356, 0.0001], ["Ga", 0.837, 0.6663, 0.0034], ["Ga", 0.8368, 0.1722, 0.001], ["N", 0.1682, 0.6668, 0.0136], ["N", 0.3359, 0.9989, 0.0147], ["N", 0.1654, 0.1652, 0.0124], ["N", 0.3344, 0.4973, 0.014], ["N", 0.5017, 0.8345, 0.0144], ["N", 0.4993, 0.3326, 0.0141], ["N", 0.6679, 0.6674, 0.0151], ["N", 0.8342, 0.0029, 0.014], ["N", 0.6679, 0.1689, 0.0142], ["N", 0.8368, 0.498, 0.0151], ["N", 0.0049, 0.8367, 0.0139], ["N", 0.0017, 0.3379, 0.0145], ["Ga", 0.166, 0.6661, 0.0565], ["Ga", 0.3336, 0.9995, 0.0571], ["Ga", 0.1662, 0.1664, 0.0561], ["Ga", 0.3333, 0.4992, 0.0569], ["Ga", 0.5002, 0.8337, 0.0571], ["Ga", 0.5001, 0.3332, 0.0569], ["Ga", 0.6665, 0.6666, 0.0575], ["Ga", 0.8339, 0.0007, 0.0568], ["Ga", 0.6669, 0.1672, 0.057], ["Ga", 0.8344, 0.4988, 0.0572], ["Ga", 0.0015, 0.8347, 0.0569], ["Ga", 0.0004, 0.3348, 0.0568], ["N", 0.0, 0.5, 0.071], ["N", 0.1667, 0.8333, 0.071], ["N", 0.0, 0.0, 0.071], ["N", 0.1667, 0.3333, 0.071], ["N", 0.3333, 0.6667, 0.071], ["N", 0.3333, 0.1667, 0.071], ["N", 0.5, 0.5, 0.071], ["N", 0.6667, 0.8333, 0.071], ["N", 0.5, 0.0, 0.071], ["N", 0.6667, 0.3333, 0.071], ["N", 0.8333, 0.6667, 0.071], ["N", 0.8333, 0.1667, 0.071], ["Ga", 0.0, 0.5, 0.1139], ["Ga", 0.1667, 0.8333, 0.1139], ["Ga", 0.0, 0.0, 0.1139], ["Ga", 0.1667, 0.3333, 0.1139], ["Ga", 0.3333, 0.6667, 0.1139], ["Ga", 0.3333, 0.1667, 0.1139], ["Ga", 0.5, 0.5, 0.1139], ["Ga", 0.6667, 0.8333, 0.1139], ["Ga", 0.5, 0.0, 0.1139], ["Ga", 0.6667, 0.3333, 0.1139], ["Ga", 0.8333, 0.6667, 0.1139], ["Ga", 0.8333, 0.1667, 0.1139], ["N", 0.1667, 0.6667, 0.1279], ["N", 0.3333, 1.0, 0.1279], ["N", 0.1667, 0.1667, 0.1279], ["N", 0.3333, 0.5, 0.1279], ["N", 0.5, 0.8333, 0.1279], ["N", 0.5, 0.3333, 0.1279], ["N", 0.6667, 0.6667, 0.1279], ["N", 0.8333, 1.0, 0.1279], ["N", 0.6667, 0.1667, 0.1279], ["N", 0.8333, 0.5, 0.1279], ["N", 0.0, 0.8333, 0.1279], ["N", 1.0, 0.3333, 0.1279], ["Ga", 0.1667, 0.6667, 0.1708], ["Ga", 0.3333, 1.0, 0.1708], ["Ga", 0.1667, 0.1667, 0.1708], ["Ga", 0.3333, 0.5, 0.1708], ["Ga", 0.5, 0.8333, 0.1708], ["Ga", 0.5, 0.3333, 0.1708], ["Ga", 0.6667, 0.6667, 0.1708], ["Ga", 0.8333, 1.0, 0.1708], ["Ga", 0.6667, 0.1667, 0.1708], ["Ga", 0.8333, 0.5, 0.1708], ["Ga", 0.0, 0.8333, 0.1708], ["Ga", 1.0, 0.3333, 0.1708], ["N", 0.0, 0.5, 0.1849], ["N", 0.1667, 0.8333, 0.1849], ["N", 0.0, 0.0, 0.1849], ["N", 0.1667, 0.3333, 0.1849], ["N", 0.3333, 0.6667, 0.1849], ["N", 0.3333, 0.1667, 0.1849], ["N", 0.5, 0.5, 0.1849], ["N", 0.6667, 0.8333, 0.1849], ["N", 0.5, 0.0, 0.1849], ["N", 0.6667, 0.3333, 0.1849], ["N", 0.8333, 0.6667, 0.1849], ["N", 0.8333, 0.1667, 0.1849], ["Ga", 0.0, 0.5, 0.2278], ["Ga", 0.1667, 0.8333, 0.2278], ["Ga", 0.0, 0.0, 0.2278], ["Ga", 0.1667, 0.3333, 0.2278], ["Ga", 0.3333, 0.6667, 0.2278], ["Ga", 0.3333, 0.1667, 0.2278], ["Ga", 0.5, 0.5, 0.2278], ["Ga", 0.6667, 0.8333, 0.2278], ["Ga", 0.5, 0.0, 0.2278], ["Ga", 0.6667, 0.3333, 0.2278], ["Ga", 0.8333, 0.6667, 0.2278], ["Ga", 0.8333, 0.1667, 0.2278], ["N", 0.1667, 0.6667, 0.2418], ["N", 0.3333, 1.0, 0.2418], ["N", 0.1667, 0.1667, 0.2418], ["N", 0.3333, 0.5, 0.2418], ["N", 0.5, 0.8333, 0.2418], ["N", 0.5, 0.3333, 0.2418], ["N", 0.6667, 0.6667, 0.2418], ["N", 0.8333, 1.0, 0.2418], ["N", 0.6667, 0.1667, 0.2418], ["N", 0.8333, 0.5, 0.2418], ["N", 0.0, 0.8333, 0.2418], ["N", 1.0, 0.3333, 0.2418], ["H", 0.3333, 1.0, 0.2642], ["H", 0.1667, 0.1667, 0.2642], ["H", 0.3333, 0.5, 0.2642], ["H", 0.5, 0.8333, 0.2642], ["H", 0.6667, 0.6667, 0.2642], ["H", 0.6667, 0.1667, 0.2642], ["H", 0.8333, 0.5, 0.2642], ["H", 0.0, 0.8333, 0.2642], ["H", 1.0, 0.3333, 0.2642], ["O", 0.7149, 0.725, 0.8614], ["Ti", 0.3311, 0.5151, 0.6774], ["Ti", 0.9632, 0.1069, 0.8793], ["Ti", 0.9883, 0.8408, 0.6763], ["Ti", 0.3246, 0.9865, 0.6794], ["O", 0.4055, 0.5305, 0.757], ["N", 0.4966, 0.7409, 0.808], ["O", 0.8339, 0.6449, 0.964], ["O", 0.1695, 0.469, 0.704], ["N", 0.1009, 0.4603, 0.7657], ["O", 0.8734, 0.8847, 0.705], ["Ti", 0.2524, 0.5529, 0.7399], ["O", 0.9333, 0.9466, 0.8964], ["O", 0.2268, 0.7946, 0.8048], ["Ti", 0.4125, 0.8321, 0.8253], ["Ta", 0.3516, 0.0052, 0.9364], ["Ti", 0.06, 0.5133, 0.8509], ["O", 0.1323, 0.1755, 0.8604], ["O", 0.6311, 0.1578, 0.7505], ["Ti", 0.8808, 0.7455, 0.7416], ["O", 0.1415, 0.3962, 0.8332], ["O", 0.6603, 0.8212, 0.9602], ["O", 0.3601, 0.8781, 0.7017], ["O", 0.1316, 0.3336, 0.9601], ["N", 0.6847, 0.6763, 0.7527], ["Ti", 0.8289, 0.994, 0.6791], ["O", 0.579, 0.5547, 0.815], ["O", 0.301, 0.82, 0.9122], ["O", 0.8385, 0.2018, 0.9605], ["O", 0.4512, 0.4616, 0.6532], ["O", 0.9954, 0.7855, 0.853], ["Ti", 0.5457, 0.6811, 0.8475], ["O", 0.1613, 0.862, 0.6555], ["Ti", 0.1056, 0.6442, 0.7779], ["O", 0.4632, 0.6709, 0.9056], ["N", 0.9469, 0.9566, 0.6539], ["O", 0.9838, 0.1615, 0.7026], ["O", 0.9919, 0.7226, 0.9123], ["O", 0.828, 0.3277, 0.7014], ["O", 0.7392, 0.0052, 0.9173], ["Ti", 0.0082, 0.3472, 0.9381], ["O", 0.0109, 0.2451, 0.9049], ["Ti", 0.5371, 0.5656, 0.7225], ["Ti", 0.1549, 0.8788, 0.8317], ["Ti", 0.574, 0.3961, 0.8313], ["N", 0.6599, 0.0025, 0.7011], ["O", 0.8868, 0.3212, 0.8541], ["O", 0.9447, 0.5488, 0.8736], ["Ti", 0.5048, 0.8533, 0.6833], ["O", 0.7309, 0.4869, 0.9042], ["N", 0.0184, 0.5172, 0.9553], ["O", 0.1316, 0.9955, 0.8095], ["Ti", 0.6963, 0.518, 0.9432], ["O", 0.2082, 0.1852, 0.7451], ["O", 0.3681, 0.1085, 0.7775], ["O", 0.4938, 0.1714, 0.6992], ["Ti", 0.1058, 0.6744, 0.9307], ["O", 0.3586, 0.1706, 0.655], ["O", 0.397, 0.5131, 0.8582], ["O", 0.87, 0.6641, 0.6542], ["O", 0.9516, 0.9668, 0.959], ["Ti", 0.5392, 0.1428, 0.7842], ["O", 0.6255, 0.2136, 0.8594], ["Ta", 0.8453, 0.6765, 0.8817], ["Ti", 0.8235, 0.5036, 0.6795], ["O", 0.3571, 0.665, 0.6546], ["O", 0.9212, 0.6785, 0.7069], ["O", 0.8692, 0.1732, 0.6556], ["O", 0.1534, 0.3657, 0.6555], ["O", 0.649, 0.4872, 0.7033], ["O", 0.3394, 0.1305, 0.9611], ["O", 0.5208, 0.0978, 0.9094], ["Ti", 0.7399, 0.154, 0.8361], ["O", 0.8107, 0.0586, 0.8521], ["O", 0.3893, 0.3958, 0.7041], ["O", 0.9964, 0.9283, 0.7529], ["O", 0.7409, 0.7082, 0.9176], ["O", 0.6145, 0.312, 0.8024], ["O", 0.1987, 0.8383, 0.9589], ["Ti", 0.0679, 0.0601, 0.7233], ["O", 0.1557, 0.5537, 0.9044], ["O", 0.2503, 0.7074, 0.7497], ["N", 0.6674, 0.3813, 0.6558], ["O", 0.6597, 0.3558, 0.9603], ["Ti", 0.4238, 0.1229, 0.8756], ["O", 0.6588, 0.8663, 0.6559], ["Ti", 0.5513, 0.6371, 0.7828], ["O", 0.0711, 0.1977, 0.7897], ["Ti", 0.9925, 0.3204, 0.6808], ["O", 0.4577, 0.9683, 0.6541], ["O", 0.5506, 0.0227, 0.8135], ["O", 0.3645, 0.6607, 0.9614], ["Ti", 0.5071, 0.6672, 0.943], ["O", 0.5284, 0.5189, 0.9587], ["Ti", 0.8246, 0.8955, 0.9309], ["Ti", 0.3226, 0.697, 0.8902], ["O", 0.2347, 0.6783, 0.8521], ["O", 0.2866, 0.0642, 0.9034], ["O", 0.4884, 0.8156, 0.8604], ["Ti", 0.6875, 0.1196, 0.9321], ["O", 0.8271, 0.2216, 0.8002], ["O", 0.5181, 0.017, 0.9593], ["O", 0.0181, 0.526, 0.8133], ["O", 0.33, 0.3018, 0.8094], ["Ta", 0.0252, 0.3308, 0.7977], ["Ti", 0.2202, 0.1483, 0.7845], ["Ti", 0.778, 0.3702, 0.8796], ["O", 0.9634, 0.4702, 0.6583], ["Ta", 0.4981, 0.3346, 0.6786], ["O", 0.1542, 0.9897, 0.6994], ["Ti", 0.2726, 0.3318, 0.8448], ["Ti", 0.6582, 0.1648, 0.7116], ["N", 0.4638, 0.6649, 0.7043], ["O", 0.4284, 0.2828, 0.8594], ["O", 0.3294, 0.9768, 0.8503], ["O", 0.7267, 0.4977, 0.8521], ["O", 0.7994, 0.287, 0.9119], ["O", 0.967, 0.6702, 0.7655]]}, "structure_after_r2scan": {"lattice_angstrom": [[9.567, 5.524, 0.0], [-9.567, 5.524, 0.0], [0.0, 0.0, 45.606]], "sites_fractional": [["Ga", 0.997, 0.4984, 0.6171], ["Ga", 0.1662, 0.8361, 0.6153], ["Ga", 0.9957, 0.9972, 0.6145], ["Ga", 0.1649, 0.3359, 0.6153], ["Ga", 0.3348, 0.6677, 0.6148], ["Ga", 0.3342, 0.1672, 0.6147], ["Ga", 0.4962, 0.497, 0.6136], ["Ga", 0.6667, 0.8369, 0.6158], ["Ga", 0.497, 0.9983, 0.6146], ["Ga", 0.6677, 0.3378, 0.6152], ["Ga", 0.8368, 0.6667, 0.6143], ["Ga", 0.8362, 0.1675, 0.6151], ["N", 0.1652, 0.6666, 0.603], ["N", 0.3321, 0.0005, 0.6005], ["N", 0.1656, 0.1678, 0.6024], ["N", 0.3312, 0.5002, 0.6002], ["N", 0.5, 0.8336, 0.6006], ["N", 0.4996, 0.3328, 0.6], ["N", 0.6669, 0.6676, 0.6028], ["N", 0.831, 0.0009, 0.6002], ["N", 0.667, 0.1676, 0.6028], ["N", 0.8353, 0.5004, 0.6004], ["N", 0.001, 0.8335, 0.6], ["N", 0.9992, 0.3354, 0.601], ["Ga", 0.1659, 0.6663, 0.5592], ["Ga", 0.333, 0.9999, 0.5581], ["Ga", 0.1666, 0.167, 0.5588], ["Ga", 0.3327, 0.4999, 0.558], ["Ga", 0.5002, 0.8333, 0.5582], ["Ga", 0.5001, 0.333, 0.5579], ["Ga", 0.6671, 0.6673, 0.5589], ["Ga", 0.8328, 0.0001, 0.5581], ["Ga", 0.6669, 0.167, 0.559], ["Ga", 0.834, 0.5, 0.5582], ["Ga", 0.0004, 0.8334, 0.5579], ["Ga", 0.9999, 0.334, 0.5585], ["N", 0.0, 0.5, 0.5442], ["N", 0.1667, 0.8333, 0.5442], ["N", 0.0, 0.0, 0.5442], ["N", 0.1667, 0.3333, 0.5442], ["N", 0.3333, 0.6667, 0.5442], ["N", 0.3333, 0.1667, 0.5442], ["N", 0.5, 0.5, 0.5442], ["N", 0.6667, 0.8333, 0.5442], ["N", 0.5, 0.0, 0.5442], ["N", 0.6667, 0.3333, 0.5442], ["N", 0.8333, 0.6667, 0.5442], ["N", 0.8333, 0.1667, 0.5442], ["Ga", 0.0, 0.5, 0.5013], ["Ga", 0.1667, 0.8333, 0.5013], ["Ga", 0.0, 0.0, 0.5013], ["Ga", 0.1667, 0.3333, 0.5013], ["Ga", 0.3333, 0.6667, 0.5013], ["Ga", 0.3333, 0.1667, 0.5013], ["Ga", 0.5, 0.5, 0.5013], ["Ga", 0.6667, 0.8333, 0.5013], ["Ga", 0.5, 0.0, 0.5013], ["Ga", 0.6667, 0.3333, 0.5013], ["Ga", 0.8333, 0.6667, 0.5013], ["Ga", 0.8333, 0.1667, 0.5013], ["N", 0.1667, 0.6667, 0.4873], ["N", 0.3333, 1.0, 0.4873], ["N", 0.1667, 0.1667, 0.4873], ["N", 0.3333, 0.5, 0.4873], ["N", 0.5, 0.8333, 0.4873], ["N", 0.5, 0.3333, 0.4873], ["N", 0.6667, 0.6667, 0.4873], ["N", 0.8333, 1.0, 0.4873], ["N", 0.6667, 0.1667, 0.4873], ["N", 0.8333, 0.5, 0.4873], ["N", 0.0, 0.8333, 0.4873], ["N", 1.0, 0.3333, 0.4873], ["Ga", 0.1667, 0.6667, 0.4444], ["Ga", 0.3333, 1.0, 0.4444], ["Ga", 0.1667, 0.1667, 0.4444], ["Ga", 0.3333, 0.5, 0.4444], ["Ga", 0.5, 0.8333, 0.4444], ["Ga", 0.5, 0.3333, 0.4444], ["Ga", 0.6667, 0.6667, 0.4444], ["Ga", 0.8333, 1.0, 0.4444], ["Ga", 0.6667, 0.1667, 0.4444], ["Ga", 0.8333, 0.5, 0.4444], ["Ga", 0.0, 0.8333, 0.4444], ["Ga", 1.0, 0.3333, 0.4444], ["N", 0.0, 0.5, 0.4303], ["N", 0.1667, 0.8333, 0.4303], ["N", 0.0, 0.0, 0.4303], ["N", 0.1667, 0.3333, 0.4303], ["N", 0.3333, 0.6667, 0.4303], ["N", 0.3333, 0.1667, 0.4303], ["N", 0.5, 0.5, 0.4303], ["N", 0.6667, 0.8333, 0.4303], ["N", 0.5, 0.0, 0.4303], ["N", 0.6667, 0.3333, 0.4303], ["N", 0.8333, 0.6667, 0.4303], ["N", 0.8333, 0.1667, 0.4303], ["Ga", 0.0, 0.5, 0.3874], ["Ga", 0.1667, 0.8333, 0.3874], ["Ga", 0.0, 0.0, 0.3874], ["Ga", 0.1667, 0.3333, 0.3874], ["Ga", 0.3333, 0.6667, 0.3874], ["Ga", 0.3333, 0.1667, 0.3874], ["Ga", 0.5, 0.5, 0.3874], ["Ga", 0.6667, 0.8333, 0.3874], ["Ga", 0.5, 0.0, 0.3874], ["Ga", 0.6667, 0.3333, 0.3874], ["Ga", 0.8333, 0.6667, 0.3874], ["Ga", 0.8333, 0.1667, 0.3874], ["N", 0.1667, 0.6667, 0.3734], ["N", 0.3333, 1.0, 0.3734], ["N", 0.1667, 0.1667, 0.3734], ["N", 0.3333, 0.5, 0.3734], ["N", 0.5, 0.8333, 0.3734], ["N", 0.5, 0.3333, 0.3734], ["N", 0.6667, 0.6667, 0.3734], ["N", 0.8333, 1.0, 0.3734], ["N", 0.6667, 0.1667, 0.3734], ["N", 0.8333, 0.5, 0.3734], ["N", 0.0, 0.8333, 0.3734], ["N", 1.0, 0.3333, 0.3734], ["H", 0.3333, 1.0, 0.351], ["H", 0.1667, 0.1667, 0.351], ["H", 0.3333, 0.5, 0.351], ["H", 0.5, 0.8333, 0.351], ["H", 0.6667, 0.6667, 0.351], ["H", 0.6667, 0.1667, 0.351], ["H", 0.8333, 0.5, 0.351], ["H", 0.0, 0.8333, 0.351], ["H", 1.0, 0.3333, 0.351], ["Ga", 0.0019, 0.5025, 0.9965], ["Ga", 0.1695, 0.8336, 0.9998], ["Ga", 0.9952, 0.9967, 0.9983], ["Ga", 0.1637, 0.3321, 0.9997], ["Ga", 0.334, 0.6649, 0.001], ["Ga", 0.3332, 0.1643, 0.0007], ["Ga", 0.5019, 0.4985, 0.0006], ["Ga", 0.6675, 0.8329, 0.0009], ["Ga", 0.5028, 0.0011, 0.0009], ["Ga", 0.6684, 0.3348, 0.0002], ["Ga", 0.836, 0.6652, 0.0028], ["Ga", 0.8351, 0.1711, 0.0015], ["N", 0.1677, 0.6664, 0.0134], ["N", 0.3349, 0.9983, 0.0147], ["N", 0.1638, 0.1635, 0.0127], ["N", 0.3338, 0.4964, 0.0139], ["N", 0.501, 0.8335, 0.0143], ["N", 0.499, 0.332, 0.0142], ["N", 0.6673, 0.6664, 0.0149], ["N", 0.8322, 0.0015, 0.014], ["N", 0.6669, 0.1682, 0.0145], ["N", 0.8371, 0.4976, 0.0148], ["N", 0.0039, 0.8355, 0.0137], ["N", 0.001, 0.3375, 0.0144], ["Ga", 0.1658, 0.666, 0.0564], ["Ga", 0.3334, 0.9994, 0.0571], ["Ga", 0.1658, 0.1662, 0.0562], ["Ga", 0.3332, 0.499, 0.0568], ["Ga", 0.5001, 0.8336, 0.057], ["Ga", 0.5001, 0.3333, 0.0569], ["Ga", 0.6665, 0.6666, 0.0574], ["Ga", 0.8334, 0.0004, 0.0568], ["Ga", 0.6667, 0.1672, 0.0571], ["Ga", 0.8346, 0.4989, 0.0569], ["Ga", 0.0012, 0.8344, 0.0567], ["Ga", 0.0003, 0.335, 0.0567], ["N", 0.0, 0.5, 0.071], ["N", 0.1667, 0.8333, 0.071], ["N", 0.0, 0.0, 0.071], ["N", 0.1667, 0.3333, 0.071], ["N", 0.3333, 0.6667, 0.071], ["N", 0.3333, 0.1667, 0.071], ["N", 0.5, 0.5, 0.071], ["N", 0.6667, 0.8333, 0.071], ["N", 0.5, 0.0, 0.071], ["N", 0.6667, 0.3333, 0.071], ["N", 0.8333, 0.6667, 0.071], ["N", 0.8333, 0.1667, 0.071], ["Ga", 0.0, 0.5, 0.1139], ["Ga", 0.1667, 0.8333, 0.1139], ["Ga", 0.0, 0.0, 0.1139], ["Ga", 0.1667, 0.3333, 0.1139], ["Ga", 0.3333, 0.6667, 0.1139], ["Ga", 0.3333, 0.1667, 0.1139], ["Ga", 0.5, 0.5, 0.1139], ["Ga", 0.6667, 0.8333, 0.1139], ["Ga", 0.5, 0.0, 0.1139], ["Ga", 0.6667, 0.3333, 0.1139], ["Ga", 0.8333, 0.6667, 0.1139], ["Ga", 0.8333, 0.1667, 0.1139], ["N", 0.1667, 0.6667, 0.1279], ["N", 0.3333, 1.0, 0.1279], ["N", 0.1667, 0.1667, 0.1279], ["N", 0.3333, 0.5, 0.1279], ["N", 0.5, 0.8333, 0.1279], ["N", 0.5, 0.3333, 0.1279], ["N", 0.6667, 0.6667, 0.1279], ["N", 0.8333, 1.0, 0.1279], ["N", 0.6667, 0.1667, 0.1279], ["N", 0.8333, 0.5, 0.1279], ["N", 0.0, 0.8333, 0.1279], ["N", 1.0, 0.3333, 0.1279], ["Ga", 0.1667, 0.6667, 0.1708], ["Ga", 0.3333, 1.0, 0.1708], ["Ga", 0.1667, 0.1667, 0.1708], ["Ga", 0.3333, 0.5, 0.1708], ["Ga", 0.5, 0.8333, 0.1708], ["Ga", 0.5, 0.3333, 0.1708], ["Ga", 0.6667, 0.6667, 0.1708], ["Ga", 0.8333, 1.0, 0.1708], ["Ga", 0.6667, 0.1667, 0.1708], ["Ga", 0.8333, 0.5, 0.1708], ["Ga", 0.0, 0.8333, 0.1708], ["Ga", 1.0, 0.3333, 0.1708], ["N", 0.0, 0.5, 0.1849], ["N", 0.1667, 0.8333, 0.1849], ["N", 0.0, 0.0, 0.1849], ["N", 0.1667, 0.3333, 0.1849], ["N", 0.3333, 0.6667, 0.1849], ["N", 0.3333, 0.1667, 0.1849], ["N", 0.5, 0.5, 0.1849], ["N", 0.6667, 0.8333, 0.1849], ["N", 0.5, 0.0, 0.1849], ["N", 0.6667, 0.3333, 0.1849], ["N", 0.8333, 0.6667, 0.1849], ["N", 0.8333, 0.1667, 0.1849], ["Ga", 0.0, 0.5, 0.2278], ["Ga", 0.1667, 0.8333, 0.2278], ["Ga", 0.0, 0.0, 0.2278], ["Ga", 0.1667, 0.3333, 0.2278], ["Ga", 0.3333, 0.6667, 0.2278], ["Ga", 0.3333, 0.1667, 0.2278], ["Ga", 0.5, 0.5, 0.2278], ["Ga", 0.6667, 0.8333, 0.2278], ["Ga", 0.5, 0.0, 0.2278], ["Ga", 0.6667, 0.3333, 0.2278], ["Ga", 0.8333, 0.6667, 0.2278], ["Ga", 0.8333, 0.1667, 0.2278], ["N", 0.1667, 0.6667, 0.2418], ["N", 0.3333, 1.0, 0.2418], ["N", 0.1667, 0.1667, 0.2418], ["N", 0.3333, 0.5, 0.2418], ["N", 0.5, 0.8333, 0.2418], ["N", 0.5, 0.3333, 0.2418], ["N", 0.6667, 0.6667, 0.2418], ["N", 0.8333, 1.0, 0.2418], ["N", 0.6667, 0.1667, 0.2418], ["N", 0.8333, 0.5, 0.2418], ["N", 0.0, 0.8333, 0.2418], ["N", 1.0, 0.3333, 0.2418], ["H", 0.3333, 1.0, 0.2642], ["H", 0.1667, 0.1667, 0.2642], ["H", 0.3333, 0.5, 0.2642], ["H", 0.5, 0.8333, 0.2642], ["H", 0.6667, 0.6667, 0.2642], ["H", 0.6667, 0.1667, 0.2642], ["H", 0.8333, 0.5, 0.2642], ["H", 0.0, 0.8333, 0.2642], ["H", 1.0, 0.3333, 0.2642], ["O", 0.7201, 0.7285, 0.8606], ["Ti", 0.3369, 0.5146, 0.6775], ["Ti", 0.9808, 0.1178, 0.8793], ["Ti", 0.9959, 0.8421, 0.6762], ["Ti", 0.3328, 0.9852, 0.6801], ["O", 0.4136, 0.5288, 0.7562], ["N", 0.4977, 0.7439, 0.806], ["O", 0.8324, 0.6416, 0.9635], ["O", 0.1745, 0.4629, 0.7047], ["N", 0.0968, 0.4445, 0.7692], ["O", 0.883, 0.8897, 0.7052], ["Ti", 0.2431, 0.5281, 0.7426], ["O", 0.9379, 0.9596, 0.8981], ["O", 0.2326, 0.7996, 0.8034], ["Ti", 0.4159, 0.8353, 0.8236], ["Ta", 0.35, 0.0091, 0.9367], ["Ti", 0.0782, 0.531, 0.8572], ["O", 0.1504, 0.1754, 0.8618], ["O", 0.6421, 0.1631, 0.7509], ["Ti", 0.8875, 0.7384, 0.7418], ["O", 0.1435, 0.4089, 0.8433], ["O", 0.6528, 0.8107, 0.96], ["O", 0.3654, 0.8736, 0.7019], ["O", 0.126, 0.3235, 0.9604], ["N", 0.6921, 0.6763, 0.7512], ["Ti", 0.834, 0.9957, 0.6793], ["O", 0.6006, 0.5733, 0.8125], ["O", 0.3125, 0.8265, 0.9135], ["O", 0.8342, 0.2002, 0.9611], ["O", 0.453, 0.4581, 0.6531], ["O", 0.9973, 0.7839, 0.853], ["Ti", 0.5521, 0.6792, 0.8447], ["O", 0.1668, 0.8646, 0.656], ["Ti", 0.1098, 0.6382, 0.779], ["O", 0.457, 0.6609, 0.9048], ["N", 0.9523, 0.9559, 0.654], ["O", 0.988, 0.1614, 0.7026], ["O", 0.994, 0.719, 0.9118], ["O", 0.8349, 0.3275, 0.701], ["O", 0.7261, 0.9986, 0.9189], ["Ti", 0.9997, 0.3372, 0.9392], ["O", 0.0169, 0.2552, 0.9044], ["Ti", 0.5441, 0.5615, 0.7219], ["Ti", 0.1571, 0.8782, 0.8312], ["Ti", 0.5649, 0.3986, 0.8298], ["N", 0.6658, 0.0038, 0.701], ["O", 0.8842, 0.3261, 0.8505], ["O", 0.9359, 0.5442, 0.8738], ["Ti", 0.511, 0.8501, 0.6832], ["O", 0.7288, 0.4809, 0.9045], ["N", 0.0235, 0.5153, 0.9542], ["O", 0.1412, 0.0023, 0.8097], ["Ti", 0.6947, 0.513, 0.9429], ["O", 0.1876, 0.1863, 0.7497], ["O", 0.3775, 0.1152, 0.7762], ["O", 0.4994, 0.1694, 0.6991], ["Ti", 0.109, 0.6765, 0.93], ["O", 0.3635, 0.1699, 0.655], ["O", 0.4125, 0.5046, 0.8529], ["O", 0.8766, 0.666, 0.6541], ["O", 0.9432, 0.963, 0.9596], ["Ti", 0.548, 0.1479, 0.7843], ["O", 0.6272, 0.1973, 0.8606], ["Ta", 0.8407, 0.6691, 0.8807], ["Ti", 0.8287, 0.5024, 0.6788], ["O", 0.3592, 0.6644, 0.6549], ["O", 0.9276, 0.6784, 0.7065], ["O", 0.8742, 0.1719, 0.6555], ["O", 0.1577, 0.3657, 0.6554], ["O", 0.6539, 0.4818, 0.7035], ["O", 0.3363, 0.1337, 0.9612], ["O", 0.5205, 0.1056, 0.9106], ["Ti", 0.7435, 0.148, 0.8363], ["O", 0.8241, 0.0642, 0.8535], ["O", 0.3923, 0.3921, 0.7042], ["O", 0.0005, 0.9186, 0.7532], ["O", 0.7464, 0.7087, 0.9163], ["O", 0.6221, 0.3119, 0.8042], ["O", 0.1972, 0.8388, 0.9587], ["Ti", 0.0663, 0.053, 0.7242], ["O", 0.1582, 0.5689, 0.8993], ["O", 0.2508, 0.6883, 0.7503], ["N", 0.671, 0.3827, 0.6554], ["O", 0.6606, 0.3523, 0.9603], ["Ti", 0.4243, 0.1217, 0.8754], ["O", 0.6641, 0.8684, 0.6558], ["Ti", 0.5601, 0.6451, 0.7809], ["O", 0.123, 0.2432, 0.8049], ["Ti", 0.9994, 0.3188, 0.6811], ["O", 0.4618, 0.9681, 0.6542], ["O", 0.5561, 0.0237, 0.8127], ["O", 0.3584, 0.6546, 0.9613], ["Ti", 0.4999, 0.6594, 0.9429], ["O", 0.526, 0.5147, 0.9586], ["Ti", 0.8207, 0.894, 0.9304], ["Ti", 0.3387, 0.7154, 0.8891], ["O", 0.2419, 0.6983, 0.8517], ["O", 0.2833, 0.0593, 0.9031], ["O", 0.4931, 0.8122, 0.8588], ["Ti", 0.6819, 0.1199, 0.9323], ["O", 0.8363, 0.207, 0.8002], ["O", 0.5161, 0.0183, 0.9599], ["O", 0.0372, 0.5325, 0.8155], ["O", 0.3704, 0.3141, 0.8089], ["Ta", 0.0248, 0.3457, 0.8056], ["Ti", 0.2381, 0.1591, 0.7862], ["Ti", 0.7716, 0.3628, 0.8785], ["O", 0.9673, 0.4708, 0.658], ["Ta", 0.5009, 0.3315, 0.6785], ["O", 0.1627, 0.9945, 0.7007], ["Ti", 0.2613, 0.3266, 0.8404], ["Ti", 0.6662, 0.1666, 0.7118], ["N", 0.4826, 0.6658, 0.7018], ["O", 0.4367, 0.2779, 0.8595], ["O", 0.3311, 0.9756, 0.8496], ["O", 0.7179, 0.4947, 0.8528], ["O", 0.7998, 0.2847, 0.9113], ["O", 0.9692, 0.6592, 0.7661]]}, "definitions": "The barrier for holes is the channel's valence edge less the insulator's, and that for electrons is the insulator's conduction edge less the channel's. By our own rule, the glass's valence edge passes over one filled level for every 20 anions, which in oxides usually puts it 0.2 to 0.7 eV under the highest, and with nitrogen can put it further. Its conduction edge passes over up to as many empty levels that are spread over fewer than ten atoms.", "run_times": ["r²SCAN and HSE06 on the channel's crystal (4 atoms): 11 s on 16 vCPUs (Intel Xeon).", "melt, quench and vibrations of the glass with PET-MAD, 6 runs (106 atoms): 1,967 to 2,781 s each on 4 vCPUs (AMD EPYC).", "r²SCAN relaxation of the glass in the DFT code, 6 runs (106 atoms): 292 to 1,946 s each on 16 vCPUs (AMD EPYC, Intel Xeon).", "levels of the glass in the DFT code, once with HSE06 and twice with dielectric-dependent PBE0, 6 runs (106 atoms): 282 to 633 s each on 16 vCPUs (AMD EPYC, Intel Xeon).", "melt and quench of the insulator on the channel with PET-MAD, 10 runs (286 atoms): 1,204 to 2,540 s each on 16 vCPUs (AMD EPYC, Intel Xeon).", "r²SCAN relaxation of the stack in the DFT code, 10 runs (376 atoms): 294 to 1,005 s each on 16 vCPUs (AMD EPYC, Intel Xeon)."]}